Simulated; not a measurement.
{"material": "monolayer Sb₂Te₃ on W(111)", "family": "contacts to monolayer semiconductors", "design": {"channel": "Sb2Te3", "contact": "W", "face": "(111)"}, "system": "monolayer Sb₂Te₃ on W(111)", "channel": "Sb₂Te₃", "contact": "W", "contact_structure": "bcc", "contact_face": "(111)", "method": "One unstrained sheet on a slab of the contact, relaxed in r²SCAN+rVV10 by our DFT code, with 0.1 eV of Gaussian smearing, from a structure that the learned potential PET-MAD had chosen and relaxed. The free sheet's HSE06 band edges, with spin–orbit shifts from r²SCAN in VASP, are placed by the electrostatic potential at the sheet's innermost atoms. The values are the cells' weighted mean.", "check_against_measurements": {"summary": "Against published spectra of 18 monolayers on clean conductors (such as those of Bruix et al.), hole barriers were 0.20 eV off (root mean square, and 0.64 at worst), and the change from one channel to another 0.13 eV off, while three monolayer transistors' electron barriers (Xing et al. and Liu et al.) were 0.16 to 0.63 eV under the calculated ones. The change from one contact to another is much less sure: in those spectra it was 0.23 eV off, no better than predicting no change (0.20), and in devices, mostly of thicker flakes that were calculated as one sheet, it was 0.34 eV off against 0.42, a gain that rests on one laboratory's series, with only 5 of 14 large calculated changes measured at half their size or more. One more measured contact gave no result, as its relaxation didn't settle. A later comparison, with one spectrum each of MoSSe, WSSe, PtTe₂, phosphorene, arsenene and PbI₂ (such as that of Sakano et al.), was worse: their hole barriers were 0.38 eV off (0.73 for phosphorene), and a change of channel 0.41 eV, against 0.73 for predicting none. Beyond those, only the dichalcogenides of Mo and W, PtSe₂, InSe and GaSe were compared. The other properties, the metallic compounds and most of the other contacts weren't.", "properties": {"electron barrier": {"bar": "missed, with an error of 0.23 eV in a change of contact in spectra, against 0.20 for predicting no change, though it met the bar in devices and, over all the spectra, for a change of channel", "least_change_taken_as_resolved": "0.45 eV"}, "hole barrier": {"bar": "missed, with an error of 0.23 eV in a change of contact in spectra, against 0.20 for predicting no change, though it met the bar in devices and, over all the spectra, for a change of channel", "least_change_taken_as_resolved": "0.45 eV"}}, "failed": {"a barrier's change between two contacts, against spectra": "an error in a change of 0.23 eV, against a bar of 0.40 and 0.20 for predicting no change, though it beat that against devices"}}, "limits": "This is an ideal, clean and static contact to an undoped sheet, unlike a metal that is evaporated straight onto one. The free sheet's edges are moved rigidly, which leaves out the contact's screening of the gap and the mixing of their states. Barriers read from transistors can be far lower. Only pure Fe, Co and Ni have spin, and no charge density wave is looked for, though a contact's free top layer can relax into one. The sheet can shift one thin slab's work function by up to about 0.3 eV.", "caution": "Some of these results are doubtful; see the notes after them.", "definitions": "The electron barrier is the sheet's conduction edge less the Fermi level, and the hole barrier the Fermi level less its valence edge. The spacing is between the two facing planes of atoms. The work of separation parts the two without letting either relax.", "free_sheet": {"structure": "quintuple layer", "lattice_A": [4.263, 4.263], "ionisation_energy_eV": 5.16, "electron_affinity_eV": 4.426}, "values": {"electron_barrier_eV": 0.023, "hole_barrier_eV": 0.711, "work_function_of_slab_underside_eV": 4.221, "vacuum_level_change_on_adding_sheet_eV": 0.384, "rigid_work_of_separation_J_per_m2": 4.137, "spacing_between_outer_planes_A": 1.687}, "cells": [{"contact_thickness": "9 planes", "contact_strains": [-0.0074, -0.0074], "area_A2": 204.63, "weight": 0.5, "values": {"electron_barrier_eV": 0.133, "hole_barrier_eV": 0.601, "work_function_of_slab_underside_eV": 4.155, "vacuum_level_change_on_adding_sheet_eV": 0.554, "rigid_work_of_separation_J_per_m2": 4.299, "spacing_between_outer_planes_A": 1.713}, "largest_force_eV_per_A": 0.097, "structure_from_learned_potential": {"cell_A": [[-4.263, 14.769, 0.0], [-10.658, -11.076, 0.0], [0.0, 0.0, 31.285]], "symbols": ["Sb", "Sb", "Te", "Te", "Te", "Sb", "Sb", "Te", "Te", "Te", "Sb", "Sb", "Te", "Te", "Te", "Sb", "Sb", "Te", "Te", "Te", "Sb", "Sb", "Te", "Te", "Te", "Sb", "Sb", "Te", "Te", "Te", "Sb", "Sb", "Te", "Te", "Te", "Sb", "Sb", "Te", "Te", "Te", "Sb", "Sb", "Te", "Te", "Te", "Sb", "Sb", "Te", "Te", "Te", "Sb", "Sb", "Te", "Te", "Te", "Sb", "Sb", "Te", "Te", "Te", "Sb", "Sb", "Te", "Te", "Te", "W", "W", "W", "W", "W", "W", "W", "W", "W", "W", "W", "W", "W", "W", "W", "W", "W", "W", "W", "W", "W", "W", "W", "W", "W", "W", "W", "W", "W", "W", "W", "W", "W", "W", "W", "W", "W", "W", "W", "W", "W", "W", "W", "W", "W", "W", "W", "W", "W", "W", "W", "W", "W", "W", "W", "W", "W", "W", "W", "W", "W", "W", "W", "W", "W", "W", "W", "W", "W", "W", "W", "W", "W", "W", "W", "W", "W", "W", "W", "W", "W", "W", "W", "W", "W", "W", "W", "W", "W", "W", "W", "W", "W", "W", "W", "W", "W", "W", "W", "W", "W", "W", "W", "W", "W", "W", "W", "W"], "positions_A": [[-22.997, -2.564, 16.419], [-23.568, -1.269, 22.071], [-21.394, -2.592, 20.31], [-23.492, -3.881, 23.934], [-25.202, -0.436, 15.713], [-26.43, -0.046, 18.728], [-25.459, 2.398, 22.169], [-23.398, 1.16, 20.363], [-25.553, -0.01, 23.989], [-24.783, 3.216, 15.771], [-29.723, 3.657, 17.976], [-27.653, 6.102, 22.334], [-25.411, 4.831, 20.098], [-27.784, 3.706, 24.104], [-29.102, 5.047, 15.14], [-20.78, -0.65, 16.419], [-21.406, 2.097, 22.314], [-19.208, 1.08, 20.37], [-21.451, -0.27, 24.011], [-21.386, 1.996, 15.757], [-23.222, 4.263, 18.376], [-23.482, 5.955, 22.488], [-21.135, 4.696, 20.596], [-23.516, 3.55, 24.065], [-23.629, 7.233, 15.773], [-26.336, 6.407, 15.962], [-25.641, 9.848, 22.287], [-23.586, 8.32, 20.061], [-25.522, 7.231, 24.066], [-24.939, 10.633, 15.756], [-19.226, 3.512, 18.725], [-19.088, 6.098, 22.77], [-17.153, 5.126, 19.789], [-19.191, 3.677, 24.285], [-20.087, 5.634, 15.774], [-21.64, 6.811, 18.541], [-21.269, 9.782, 22.153], [-19.146, 8.532, 20.347], [-21.269, 7.306, 24.145], [-21.112, 9.348, 16.867], [-23.118, 10.716, 18.588], [-23.7, 13.28, 22.179], [-21.343, 12.195, 20.276], [-23.6, 10.964, 23.967], [-21.947, 12.421, 15.716], [-14.936, 3.56, 18.826], [-14.835, 5.975, 22.311], [-12.86, 4.94, 20.181], [-14.806, 3.616, 23.94], [-13.199, 5.412, 15.152], [-15.932, 6.988, 15.872], [-17.018, 9.824, 22.344], [-15.141, 8.7, 20.194], [-16.932, 7.471, 24.165], [-17.918, 9.029, 15.781], [-18.758, 10.818, 18.651], [-19.393, 13.606, 22.808], [-17.323, 12.534, 20.584], [-19.46, 11.045, 24.106], [-18.279, 12.69, 15.768], [-21.501, 15.319, 16.55], [-21.625, 17.14, 22.394], [-19.356, 16.04, 20.519], [-21.556, 14.944, 24.207], [-21.414, 18.098, 15.745], [-0.084, 0.026, 13.966], [-2.061, 7.323, 14.023], [-3.224, 3.078, 14.015], [-4.295, -1.175, 14.009], [-5.246, -5.609, 14.039], [-5.337, 10.429, 14.149], [-6.403, 6.187, 14.064], [-7.427, 1.841, 14.002], [-8.599, -2.435, 14.06], [-9.619, -6.681, 14.13], [-10.637, 4.869, 14.033], [-11.702, 0.63, 14.023], [-12.42, 3.076, 13.228], [-10.296, -4.305, 13.067], [-0.728, 2.52, 13.212], [-1.826, -1.897, 13.239], [-7.082, 8.597, 13.085], [-2.827, 9.833, 13.185], [-3.948, 5.542, 13.176], [-4.968, 1.21, 13.118], [-6.057, -3.111, 13.29], [-7.12, -7.355, 13.258], [-8.126, 4.332, 13.17], [-9.198, 0.007, 13.143], [-9.948, 2.461, 12.292], [-7.816, -4.923, 12.292], [-8.882, -9.23, 12.292], [-3.553, 12.307, 12.292], [-4.619, 8.0, 12.292], [-11.014, -1.846, 12.292], [-1.421, 4.923, 12.292], [-2.487, 0.615, 12.292], [-3.553, -3.692, 12.292], [-8.882, 6.769, 12.292], [-5.684, 3.692, 12.292], [-6.75, -0.615, 12.292], [-7.461, 1.846, 11.376], [-9.592, 9.23, 11.376], [-10.658, 4.923, 11.376], [-11.724, 0.615, 11.376], [-2.132, 7.384, 11.376], [-8.527, -2.461, 11.376], [-9.592, -6.769, 11.376], [0.0, 0.0, 11.376], [-5.329, 10.461, 11.376], [-6.395, 6.154, 11.376], [-3.198, 3.077, 11.376], [-4.263, -1.231, 11.376], [-4.974, 1.231, 10.429], [-7.106, 8.615, 10.429], [-8.171, 4.308, 10.429], [-9.237, 0.0, 10.429], [-10.303, -4.308, 10.429], [-6.04, -3.077, 10.429], [-11.369, 7.384, 10.429], [-12.435, 3.077, 10.429], [-2.842, 9.846, 10.429], [-3.908, 5.538, 10.429], [-0.711, 2.461, 10.429], [-1.776, -1.846, 10.429], [-2.487, 0.615, 9.516], [-4.619, 8.0, 9.516], [-5.684, 3.692, 9.516], [-6.75, -0.615, 9.516], [-7.816, -4.923, 9.516], [-3.553, -3.692, 9.516], [-8.882, 6.769, 9.516], [-9.948, 2.461, 9.516], [-11.014, -1.846, 9.516], [-1.421, 4.923, 9.516], [-8.882, -9.23, 9.516], [-3.553, 12.307, 9.516], [-4.263, 14.768, 8.542], [-2.132, 7.384, 8.542], [-3.198, 3.077, 8.542], [-4.263, -1.231, 8.542], [-5.329, -5.538, 8.542], [-5.329, 10.461, 8.542], [-6.395, 6.154, 8.542], [-7.461, 1.846, 8.542], [-8.527, -2.461, 8.542], [-9.592, -6.769, 8.542], [-10.658, 4.923, 8.542], [-11.724, 0.615, 8.542], [-12.435, 3.077, 7.736], [-10.303, -4.308, 7.736], [-0.711, 2.461, 7.736], [-6.04, 12.922, 7.736], [-7.106, 8.615, 7.736], [-2.842, 9.846, 7.736], [-3.908, 5.538, 7.736], [-4.974, 1.231, 7.736], [-6.04, -3.077, 7.736], [-11.369, 7.384, 7.736], [-8.171, 4.308, 7.736], [-9.237, 0.0, 7.736], [-9.948, 2.461, 7.0], [-7.816, -4.923, 7.0], [-8.882, -9.23, 7.0], [-3.553, 12.307, 7.0], [-4.619, 8.0, 7.0], [-11.014, -1.846, 7.0], [-1.421, 4.923, 7.0], [-2.487, 0.615, 7.0], [-3.553, -3.692, 7.0], [-8.882, 6.769, 7.0], [-5.684, 3.692, 7.0], [-6.75, -0.615, 7.0]]}, "structure_after_dft": {"cell_A": [[-4.263, 14.769, 0.0], [-10.658, -11.076, 0.0], [0.0, 0.0, 31.285]], "symbols": ["Sb", "Sb", "Te", "Te", "Te", "Sb", "Sb", "Te", "Te", "Te", "Sb", "Sb", "Te", "Te", "Te", "Sb", "Sb", "Te", "Te", "Te", "Sb", "Sb", "Te", "Te", "Te", "Sb", "Sb", "Te", "Te", "Te", "Sb", "Sb", "Te", "Te", "Te", "Sb", "Sb", "Te", "Te", "Te", "Sb", "Sb", "Te", "Te", "Te", "Sb", "Sb", "Te", "Te", "Te", "Sb", "Sb", "Te", "Te", "Te", "Sb", "Sb", "Te", "Te", "Te", "Sb", "Sb", "Te", "Te", "Te", "W", "W", "W", "W", "W", "W", "W", "W", "W", "W", "W", "W", "W", "W", "W", "W", "W", "W", "W", "W", "W", "W", "W", "W", "W", "W", "W", "W", "W", "W", "W", "W", "W", "W", "W", "W", "W", "W", "W", "W", "W", "W", "W", "W", "W", "W", "W", "W", "W", "W", "W", "W", "W", "W", "W", "W", "W", "W", "W", "W", "W", "W", "W", "W", "W", "W", "W", "W", "W", "W", "W", "W", "W", "W", "W", "W", "W", "W", "W", "W", "W", "W", "W", "W", "W", "W", "W", "W", "W", "W", "W", "W", "W", "W", "W", "W", "W", "W", "W", "W", "W", "W", "W", "W", "W", "W", "W", "W"], "positions_A": [[-22.623, -1.383, 15.14], [-23.958, -1.128, 22.298], [-21.828, -2.277, 20.391], [-23.938, -3.666, 24.004], [-25.463, -0.404, 15.738], [-26.711, 0.152, 18.881], [-25.869, 2.66, 22.495], [-23.84, 1.38, 20.67], [-25.994, 0.272, 24.179], [-24.414, 3.433, 15.714], [-30.087, 3.732, 18.061], [-28.183, 6.405, 22.54], [-25.8, 5.241, 20.363], [-28.297, 3.977, 24.186], [-29.124, 5.135, 15.118], [-19.961, -0.597, 16.626], [-21.844, 2.233, 22.607], [-19.872, 1.42, 20.588], [-21.784, -0.173, 24.181], [-21.215, 1.858, 15.783], [-23.47, 4.311, 19.096], [-23.984, 6.281, 22.67], [-21.629, 4.961, 21.17], [-24.066, 3.921, 24.328], [-23.667, 7.286, 15.788], [-26.375, 6.458, 15.912], [-26.001, 10.088, 22.22], [-23.918, 8.668, 20.244], [-26.203, 7.596, 24.178], [-25.125, 10.736, 15.796], [-19.799, 4.412, 18.108], [-19.498, 6.508, 23.009], [-17.645, 5.631, 19.471], [-19.57, 4.022, 24.426], [-20.175, 5.944, 15.664], [-21.639, 6.647, 18.86], [-21.772, 10.069, 22.164], [-19.462, 8.839, 20.439], [-21.72, 7.723, 24.243], [-21.252, 9.293, 16.946], [-23.311, 10.818, 18.53], [-24.078, 13.621, 22.154], [-21.779, 12.483, 20.285], [-23.998, 11.08, 23.957], [-21.647, 12.312, 15.682], [-15.454, 3.942, 18.749], [-15.316, 6.232, 22.452], [-13.488, 5.252, 20.309], [-15.358, 3.878, 24.08], [-13.258, 5.558, 15.143], [-16.005, 7.063, 15.856], [-17.468, 10.156, 22.492], [-15.516, 8.932, 20.415], [-17.4, 7.934, 24.36], [-18.113, 9.168, 15.774], [-19.053, 11.121, 18.781], [-19.823, 13.926, 22.737], [-17.608, 12.884, 20.555], [-19.882, 11.44, 24.086], [-17.599, 13.106, 15.78], [-21.557, 15.451, 16.262], [-22.181, 17.499, 22.38], [-20.041, 16.382, 20.333], [-21.97, 15.272, 24.137], [-21.488, 18.281, 15.584], [-0.041, 0.044, 13.919], [-2.113, 7.353, 14.001], [-3.214, 3.102, 13.979], [-4.284, -1.22, 13.933], [-5.154, -5.585, 14.077], [-5.291, 10.466, 14.086], [-6.397, 6.179, 14.073], [-7.504, 1.833, 13.99], [-8.566, -2.464, 14.056], [-9.686, -6.705, 14.023], [-10.634, 4.916, 14.022], [-11.721, 0.576, 14.066], [-12.388, 3.047, 13.208], [-10.333, -4.276, 13.095], [-0.761, 2.514, 13.191], [-1.8, -1.877, 13.21], [-7.07, 8.604, 13.074], [-2.827, 9.805, 13.137], [-3.939, 5.546, 13.15], [-4.982, 1.215, 13.133], [-6.047, -3.093, 13.221], [-7.089, -7.357, 13.223], [-8.136, 4.316, 13.164], [-9.226, 0.004, 13.102], [-9.948, 2.461, 12.257], [-7.816, -4.923, 12.257], [-8.882, -9.23, 12.257], [-3.553, 12.307, 12.257], [-4.619, 8.0, 12.257], [-11.014, -1.846, 12.257], [-1.421, 4.923, 12.257], [-2.487, 0.615, 12.257], [-3.553, -3.692, 12.257], [-8.882, 6.769, 12.257], [-5.684, 3.692, 12.257], [-6.75, -0.615, 12.257], [-7.461, 1.846, 11.353], [-9.592, 9.23, 11.353], [-10.658, 4.923, 11.353], [-11.724, 0.615, 11.353], [-2.132, 7.384, 11.353], [-8.527, -2.461, 11.353], [-9.592, -6.769, 11.353], [0.0, 0.0, 11.353], [-5.329, 10.461, 11.353], [-6.395, 6.154, 11.353], [-3.198, 3.077, 11.353], [-4.263, -1.231, 11.353], [-4.974, 1.231, 10.38], [-7.106, 8.615, 10.38], [-8.171, 4.308, 10.38], [-9.237, 0.0, 10.38], [-10.303, -4.308, 10.38], [-6.04, -3.077, 10.38], [-11.369, 7.384, 10.38], [-12.435, 3.077, 10.38], [-2.842, 9.846, 10.38], [-3.908, 5.538, 10.38], [-0.711, 2.461, 10.38], [-1.776, -1.846, 10.38], [-2.487, 0.615, 9.502], [-4.619, 8.0, 9.502], [-5.684, 3.692, 9.502], [-6.75, -0.615, 9.502], [-7.816, -4.923, 9.502], [-3.553, -3.692, 9.502], [-8.882, 6.769, 9.502], [-9.948, 2.461, 9.502], [-11.014, -1.846, 9.502], [-1.421, 4.923, 9.502], [-8.882, -9.23, 9.502], [-3.553, 12.307, 9.502], [-4.263, 14.768, 8.452], [-2.132, 7.384, 8.452], [-3.198, 3.077, 8.452], [-4.263, -1.231, 8.452], [-5.329, -5.538, 8.452], [-5.329, 10.461, 8.452], [-6.395, 6.154, 8.452], [-7.461, 1.846, 8.452], [-8.527, -2.461, 8.452], [-9.592, -6.769, 8.452], [-10.658, 4.923, 8.452], [-11.724, 0.615, 8.452], [-12.435, 3.077, 7.729], [-10.303, -4.308, 7.729], [-0.711, 2.461, 7.729], [-6.04, 12.922, 7.729], [-7.106, 8.615, 7.729], [-2.842, 9.846, 7.729], [-3.908, 5.538, 7.729], [-4.974, 1.231, 7.729], [-6.04, -3.077, 7.729], [-11.369, 7.384, 7.729], [-8.171, 4.308, 7.729], [-9.237, 0.0, 7.729], [-9.948, 2.461, 6.999], [-7.816, -4.923, 6.999], [-8.882, -9.23, 6.999], [-3.553, 12.307, 6.999], [-4.619, 8.0, 6.999], [-11.014, -1.846, 6.999], [-1.421, 4.923, 6.999], [-2.487, 0.615, 6.999], [-3.553, -3.692, 6.999], [-8.882, 6.769, 6.999], [-5.684, 3.692, 6.999], [-6.75, -0.615, 6.999]]}}, {"contact_thickness": "10 planes", "contact_strains": [-0.0074, -0.0074], "area_A2": 204.63, "weight": 0.5, "values": {"electron_barrier_eV": -0.086, "hole_barrier_eV": 0.82, "work_function_of_slab_underside_eV": 4.287, "vacuum_level_change_on_adding_sheet_eV": 0.214, "rigid_work_of_separation_J_per_m2": 3.976, "spacing_between_outer_planes_A": 1.662}, "largest_force_eV_per_A": 0.035, "structure_from_learned_potential": {"cell_A": [[-4.263, 14.769, 0.0], [-10.658, -11.076, 0.0], [0.0, 0.0, 31.988]], "symbols": ["Sb", "Sb", "Te", "Te", "Te", "Sb", "Sb", "Te", "Te", "Te", "Sb", "Sb", "Te", "Te", "Te", "Sb", "Sb", "Te", "Te", "Te", "Sb", "Sb", "Te", "Te", "Te", "Sb", "Sb", "Te", "Te", "Te", "Sb", "Sb", "Te", "Te", "Te", "Sb", "Sb", "Te", "Te", "Te", "Sb", "Sb", "Te", "Te", "Te", "Sb", "Sb", "Te", "Te", "Te", "Sb", "Sb", "Te", "Te", "Te", "Sb", "Sb", "Te", "Te", "Te", "Sb", "Sb", "Te", "Te", "Te", "W", "W", "W", "W", "W", "W", "W", "W", "W", "W", "W", "W", "W", "W", "W", "W", "W", "W", "W", "W", "W", "W", "W", "W", "W", "W", "W", "W", "W", "W", "W", "W", "W", "W", "W", "W", "W", "W", "W", "W", "W", "W", "W", "W", "W", "W", "W", "W", "W", "W", "W", "W", "W", "W", "W", "W", "W", "W", "W", "W", "W", "W", "W", "W", "W", "W", "W", "W", "W", "W", "W", "W", "W", "W", "W", "W", "W", "W", "W", "W", "W", "W", "W", "W", "W", "W", "W", "W", "W", "W", "W", "W", "W", "W", "W", "W", "W", "W", "W", "W", "W", "W", "W", "W", "W", "W", "W", "W", "W", "W", "W", "W", "W", "W", "W", "W", "W", "W", "W", "W"], "positions_A": [[-15.003, -0.044, 17.474], [-13.813, 1.668, 22.868], [-11.779, 0.311, 21.042], [-13.885, -0.754, 24.772], [-13.358, 2.222, 16.707], [-16.824, 2.72, 16.855], [-16.212, 5.16, 23.175], [-13.847, 4.118, 20.919], [-16.004, 2.822, 24.8], [-15.759, 5.815, 16.683], [-18.226, 6.321, 19.467], [-18.223, 9.006, 23.159], [-16.018, 7.693, 21.16], [-18.194, 6.404, 24.784], [-17.528, 8.989, 16.691], [-11.809, 3.107, 19.229], [-11.838, 5.234, 23.126], [-9.54, 3.986, 21.202], [-11.74, 2.828, 24.707], [-11.932, 5.518, 17.466], [-13.691, 8.021, 17.75], [-13.989, 9.01, 23.153], [-11.787, 7.826, 21.052], [-13.822, 6.545, 24.776], [-14.415, 10.736, 16.652], [-16.07, 10.171, 19.756], [-16.18, 12.756, 22.9], [-13.975, 11.549, 21.064], [-16.116, 10.116, 24.783], [-16.839, 13.284, 16.758], [-9.801, 6.49, 19.331], [-9.59, 9.029, 22.871], [-7.436, 7.786, 20.978], [-9.565, 6.588, 24.767], [-9.768, 8.865, 17.664], [-11.968, 10.033, 19.099], [-11.8, 12.675, 23.419], [-9.685, 11.549, 21.018], [-11.748, 10.166, 24.809], [-10.738, 12.723, 16.782], [-13.552, 14.01, 16.975], [-13.937, 16.2, 22.907], [-11.776, 15.009, 20.956], [-14.025, 13.868, 24.81], [-14.0, 16.842, 16.263], [-5.105, 6.12, 17.733], [-5.31, 9.127, 23.136], [-3.388, 7.749, 21.097], [-5.279, 6.562, 24.988], [-6.233, 8.454, 16.76], [-7.611, 10.263, 19.546], [-7.383, 12.57, 23.059], [-5.341, 11.473, 21.179], [-7.5, 10.277, 24.77], [-7.85, 11.165, 16.016], [-8.377, 15.669, 16.803], [-9.71, 16.265, 22.987], [-7.466, 15.066, 21.002], [-9.703, 13.979, 24.852], [-9.938, 18.298, 16.056], [-11.829, 17.433, 19.503], [-11.663, 20.069, 23.424], [-9.671, 18.825, 20.853], [-11.708, 17.575, 24.796], [-12.759, 20.231, 16.64], [-0.027, 0.019, 14.936], [-2.041, 7.398, 14.951], [-3.107, 3.044, 15.021], [-4.32, -1.172, 14.975], [-5.372, -5.617, 14.888], [-5.319, 10.459, 14.93], [-6.372, 6.161, 14.986], [-7.44, 1.8, 14.813], [-8.549, -2.484, 14.916], [-9.595, -6.735, 14.969], [-10.686, 4.968, 14.963], [-11.761, 0.621, 14.951], [-12.441, 3.094, 14.097], [-10.298, -4.334, 14.0], [-0.677, 2.486, 14.031], [-1.769, -1.826, 14.129], [-7.123, 8.591, 14.089], [-2.852, 9.834, 14.103], [-3.875, 5.558, 14.14], [-4.926, 1.231, 14.109], [-6.066, -3.103, 14.147], [-7.161, -7.401, 14.09], [-8.18, 4.304, 14.098], [-9.266, -0.036, 14.139], [-9.948, 2.461, 13.209], [-7.816, -4.923, 13.209], [-8.882, -9.23, 13.209], [-3.553, 12.307, 13.209], [-4.619, 8.0, 13.209], [-11.014, -1.846, 13.209], [-1.421, 4.923, 13.209], [-2.487, 0.615, 13.209], [-3.553, -3.692, 13.209], [-8.882, 6.769, 13.209], [-5.684, 3.692, 13.209], [-6.75, -0.615, 13.209], [-7.461, 1.846, 12.298], [-9.592, 9.23, 12.298], [-10.658, 4.923, 12.298], [-11.724, 0.615, 12.298], [-2.132, 7.384, 12.298], [-8.527, -2.461, 12.298], [-9.592, -6.769, 12.298], [0.0, 0.0, 12.298], [-5.329, 10.461, 12.298], [-6.395, 6.154, 12.298], [-3.198, 3.077, 12.298], [-4.263, -1.231, 12.298], [-4.974, 1.231, 11.352], [-7.106, 8.615, 11.352], [-8.171, 4.308, 11.352], [-9.237, 0.0, 11.352], [-10.303, -4.308, 11.352], [-6.04, -3.077, 11.352], [-11.369, 7.384, 11.352], [-12.435, 3.077, 11.352], [-2.842, 9.846, 11.352], [-3.908, 5.538, 11.352], [-0.711, 2.461, 11.352], [-1.776, -1.846, 11.352], [-2.487, 0.615, 10.44], [-4.619, 8.0, 10.44], [-5.684, 3.692, 10.44], [-6.75, -0.615, 10.44], [-7.816, -4.923, 10.44], [-3.553, -3.692, 10.44], [-8.882, 6.769, 10.44], [-9.948, 2.461, 10.44], [-11.014, -1.846, 10.44], [-1.421, 4.923, 10.44], [-8.882, -9.23, 10.44], [-3.553, 12.307, 10.44], [-4.263, 14.768, 9.509], [-2.132, 7.384, 9.509], [-3.198, 3.077, 9.509], [-4.263, -1.231, 9.509], [-5.329, -5.538, 9.509], [-5.329, 10.461, 9.509], [-6.395, 6.154, 9.509], [-7.461, 1.846, 9.509], [-8.527, -2.461, 9.509], [-9.592, -6.769, 9.509], [-10.658, 4.923, 9.509], [-11.724, 0.615, 9.509], [-12.435, 3.077, 8.538], [-10.303, -4.308, 8.538], [-0.711, 2.461, 8.538], [-6.04, 12.922, 8.538], [-7.106, 8.615, 8.538], [-2.842, 9.846, 8.538], [-3.908, 5.538, 8.538], [-4.974, 1.231, 8.538], [-6.04, -3.077, 8.538], [-11.369, 7.384, 8.538], [-8.171, 4.308, 8.538], [-9.237, 0.0, 8.538], [-9.948, 2.461, 7.735], [-7.816, -4.923, 7.735], [-8.882, -9.23, 7.735], [-3.553, 12.307, 7.735], [-4.619, 8.0, 7.735], [-11.014, -1.846, 7.735], [-1.421, 4.923, 7.735], [-2.487, 0.615, 7.735], [-3.553, -3.692, 7.735], [-8.882, 6.769, 7.735], [-5.684, 3.692, 7.735], [-6.75, -0.615, 7.735], [-7.461, 1.846, 7.0], [-9.592, 9.23, 7.0], [-10.658, 4.923, 7.0], [-11.724, 0.615, 7.0], [-12.79, -3.692, 7.0], [-8.527, -2.461, 7.0], [-9.592, -6.769, 7.0], [-4.263, 14.768, 7.0], [-5.329, 10.461, 7.0], [-6.395, 6.154, 7.0], [-3.198, 3.077, 7.0], [-4.263, -1.231, 7.0]]}, "structure_after_dft": {"cell_A": [[-4.263, 14.769, 0.0], [-10.658, -11.076, 0.0], [0.0, 0.0, 31.988]], "symbols": ["Sb", "Sb", "Te", "Te", "Te", "Sb", "Sb", "Te", "Te", "Te", "Sb", "Sb", "Te", "Te", "Te", "Sb", "Sb", "Te", "Te", "Te", "Sb", "Sb", "Te", "Te", "Te", "Sb", "Sb", "Te", "Te", "Te", "Sb", "Sb", "Te", "Te", "Te", "Sb", "Sb", "Te", "Te", "Te", "Sb", "Sb", "Te", "Te", "Te", "Sb", "Sb", "Te", "Te", "Te", "Sb", "Sb", "Te", "Te", "Te", "Sb", "Sb", "Te", "Te", "Te", "Sb", "Sb", "Te", "Te", "Te", "W", "W", "W", "W", "W", "W", "W", "W", "W", "W", "W", "W", "W", "W", "W", "W", "W", "W", "W", "W", "W", "W", "W", "W", "W", "W", "W", "W", "W", "W", "W", "W", "W", "W", "W", "W", "W", "W", "W", "W", "W", "W", "W", "W", "W", "W", "W", "W", "W", "W", "W", "W", "W", "W", "W", "W", "W", "W", "W", "W", "W", "W", "W", "W", "W", "W", "W", "W", "W", "W", "W", "W", "W", "W", "W", "W", "W", "W", "W", "W", "W", "W", "W", "W", "W", "W", "W", "W", "W", "W", "W", "W", "W", "W", "W", "W", "W", "W", "W", "W", "W", "W", "W", "W", "W", "W", "W", "W", "W", "W", "W", "W", "W", "W", "W", "W", "W", "W", "W", "W"], "positions_A": [[-15.582, 0.518, 17.633], [-13.809, 1.457, 22.863], [-11.816, 0.178, 21.042], [-13.935, -0.934, 24.761], [-13.399, 2.348, 16.761], [-16.924, 2.935, 16.777], [-16.19, 4.993, 23.193], [-13.877, 3.884, 20.901], [-15.97, 2.673, 24.813], [-15.721, 6.091, 16.662], [-18.097, 6.223, 19.585], [-18.16, 8.991, 23.12], [-15.929, 7.489, 21.057], [-18.207, 6.26, 24.716], [-17.66, 9.058, 16.696], [-11.709, 3.237, 19.233], [-11.874, 5.13, 22.977], [-9.392, 3.934, 21.117], [-11.655, 2.775, 24.582], [-12.319, 6.158, 16.584], [-13.913, 9.097, 17.52], [-13.972, 9.0, 23.195], [-11.99, 7.794, 20.883], [-13.827, 6.38, 24.674], [-14.769, 11.637, 16.701], [-15.935, 9.884, 19.505], [-16.241, 12.669, 22.88], [-14.04, 11.386, 21.031], [-16.103, 10.056, 24.802], [-17.575, 13.431, 16.674], [-10.653, 6.086, 18.97], [-9.56, 8.858, 22.812], [-7.547, 7.622, 20.964], [-9.582, 6.446, 24.661], [-9.798, 8.736, 17.648], [-11.784, 10.186, 19.133], [-11.839, 12.579, 23.368], [-9.535, 11.452, 21.08], [-11.826, 10.087, 24.802], [-10.708, 12.52, 16.816], [-12.634, 14.663, 16.847], [-13.936, 16.106, 22.831], [-11.747, 14.838, 20.948], [-14.004, 13.824, 24.748], [-14.29, 17.165, 16.06], [-5.224, 6.052, 17.883], [-5.345, 8.924, 23.052], [-3.4, 7.657, 21.168], [-5.245, 6.359, 24.938], [-6.108, 8.438, 16.802], [-7.668, 10.006, 19.431], [-7.369, 12.381, 23.135], [-5.376, 11.282, 21.243], [-7.651, 10.063, 24.775], [-7.818, 11.078, 15.977], [-8.632, 15.682, 16.86], [-9.677, 16.109, 22.973], [-7.435, 14.895, 21.001], [-9.748, 13.856, 24.816], [-10.034, 18.305, 16.016], [-11.769, 17.243, 19.5], [-11.651, 19.913, 23.383], [-9.64, 18.661, 20.869], [-11.707, 17.403, 24.712], [-12.775, 20.15, 16.765], [-0.041, 0.064, 14.934], [-2.106, 7.429, 14.936], [-3.176, 3.047, 15.019], [-4.306, -1.219, 14.977], [-5.361, -5.561, 14.932], [-5.216, 10.447, 15.063], [-6.407, 6.201, 15.049], [-7.502, 1.764, 14.905], [-8.534, -2.452, 14.906], [-9.626, -6.853, 14.993], [-10.611, 4.931, 14.903], [-11.838, 0.585, 14.971], [-12.474, 3.081, 14.12], [-10.306, -4.339, 14.122], [-0.721, 2.475, 14.027], [-1.751, -1.831, 14.159], [-7.095, 8.61, 14.138], [-2.849, 9.827, 14.024], [-3.888, 5.573, 14.136], [-4.958, 1.213, 14.131], [-6.071, -3.08, 14.122], [-7.136, -7.377, 14.14], [-8.138, 4.332, 14.133], [-9.283, -0.051, 14.141], [-9.948, 2.461, 13.237], [-7.816, -4.923, 13.237], [-8.882, -9.23, 13.237], [-3.553, 12.307, 13.237], [-4.619, 8.0, 13.237], [-11.014, -1.846, 13.237], [-1.421, 4.923, 13.237], [-2.487, 0.615, 13.237], [-3.553, -3.692, 13.237], [-8.882, 6.769, 13.237], [-5.684, 3.692, 13.237], [-6.75, -0.615, 13.237], [-7.461, 1.846, 12.308], [-9.592, 9.23, 12.308], [-10.658, 4.923, 12.308], [-11.724, 0.615, 12.308], [-2.132, 7.384, 12.308], [-8.527, -2.461, 12.308], [-9.592, -6.769, 12.308], [0.0, 0.0, 12.308], [-5.329, 10.461, 12.308], [-6.395, 6.154, 12.308], [-3.198, 3.077, 12.308], [-4.263, -1.231, 12.308], [-4.974, 1.231, 11.381], [-7.106, 8.615, 11.381], [-8.171, 4.308, 11.381], [-9.237, 0.0, 11.381], [-10.303, -4.308, 11.381], [-6.04, -3.077, 11.381], [-11.369, 7.384, 11.381], [-12.435, 3.077, 11.381], [-2.842, 9.846, 11.381], [-3.908, 5.538, 11.381], [-0.711, 2.461, 11.381], [-1.776, -1.846, 11.381], [-2.487, 0.615, 10.431], [-4.619, 8.0, 10.431], [-5.684, 3.692, 10.431], [-6.75, -0.615, 10.431], [-7.816, -4.923, 10.431], [-3.553, -3.692, 10.431], [-8.882, 6.769, 10.431], [-9.948, 2.461, 10.431], [-11.014, -1.846, 10.431], [-1.421, 4.923, 10.431], [-8.882, -9.23, 10.431], [-3.553, 12.307, 10.431], [-4.263, 14.768, 9.562], [-2.132, 7.384, 9.562], [-3.198, 3.077, 9.562], [-4.263, -1.231, 9.562], [-5.329, -5.538, 9.562], [-5.329, 10.461, 9.562], [-6.395, 6.154, 9.562], [-7.461, 1.846, 9.562], [-8.527, -2.461, 9.562], [-9.592, -6.769, 9.562], [-10.658, 4.923, 9.562], [-11.724, 0.615, 9.562], [-12.435, 3.077, 8.485], [-10.303, -4.308, 8.485], [-0.711, 2.461, 8.485], [-6.04, 12.922, 8.485], [-7.106, 8.615, 8.485], [-2.842, 9.846, 8.485], [-3.908, 5.538, 8.485], [-4.974, 1.231, 8.485], [-6.04, -3.077, 8.485], [-11.369, 7.384, 8.485], [-8.171, 4.308, 8.485], [-9.237, 0.0, 8.485], [-9.948, 2.461, 7.786], [-7.816, -4.923, 7.786], [-8.882, -9.23, 7.786], [-3.553, 12.307, 7.786], [-4.619, 8.0, 7.786], [-11.014, -1.846, 7.786], [-1.421, 4.923, 7.786], [-2.487, 0.615, 7.786], [-3.553, -3.692, 7.786], [-8.882, 6.769, 7.786], [-5.684, 3.692, 7.786], [-6.75, -0.615, 7.786], [-7.461, 1.846, 7.062], [-9.592, 9.23, 7.062], [-10.658, 4.923, 7.062], [-11.724, 0.615, 7.062], [-12.79, -3.692, 7.062], [-8.527, -2.461, 7.062], [-9.592, -6.769, 7.062], [-4.263, 14.768, 7.062], [-5.329, 10.461, 7.062], [-6.395, 6.154, 7.062], [-3.198, 3.077, 7.062], [-4.263, -1.231, 7.062]]}}], "notes_on_the_results": {"notes": ["in the first cell, the atoms of the sheet's lowest plane lie from 1.10 to 2.93 Å over the contact's top plane, and the barriers are means over places that differ by up to 0.53 eV", "in the second cell, the atoms of the sheet's lowest plane lie from 1.01 to 2.68 Å over the contact's top plane, and the barriers are means over places that differ by up to 0.69 eV", "a bond in the sheet has changed by over 10%, so the barriers only say where the free sheet's edges would lie"]}, "run_times": ["starting structure from the learned potential PET-MAD, 2 runs (173 to 185 atoms): 153 to 161 s each on 16 vCPUs (Intel Xeon).", "r²SCAN+rVV10 relaxation in our DFT code, 6 runs (173 to 185 atoms): 2,223 to 6,140 s each on 60 vCPUs (AMD EPYC, Intel Xeon).", "r²SCAN+rVV10 single point in our DFT code, 2 runs (173 to 185 atoms): 353 to 555 s each on 60 vCPUs (AMD EPYC, Intel Xeon).", "r²SCAN+rVV10 single points on the whole and its two parts in our DFT code, 2 runs (173 to 185 atoms): 652 to 723 s each on 60 vCPUs (AMD EPYC)."]}